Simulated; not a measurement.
{"formula": "La3In4Ge", "space_group": "I4/mcm", "property": "electron–phonon coupling and superconductivity", "method": {"name": "Harmonic phonons and their coupling to the electrons by linear response in r²SCAN, without spin–orbit coupling, and then the isotropic Eliashberg equations, with an assumed μ* of 0.13, the conventional value (arXiv:cond-mat/9604124), which we take at the phonons' root mean square energy", "program": "dft", "known_error": "In our tests on 39 superconductors it gave 0.3 to 5.5 times the measured transition temperature, and typically 1.3 times, on 20 its λ was typically 1.5 times the value inferred from experiment, and a few metals that hardly superconduct, or don't, got transitions of up to 12 K."}, "notes": ["The mesh of phonons stands for a supercell 12 Å wide. The electrons' smearing of 0.4 eV, with which the phonons were calculated, can hide a weak charge-density wave. For the sums over the Fermi surface, the phonons and their coupling were interpolated onto a much denser mesh.", "Our own script gets the gap at 0 K, which is Δ and not 2Δ, from the isotropic transition by Mitrović's fit, the coherence length from that gap, and the penetration depth from λ and the plasma energy, as means over directions for a crystal without defects."], "structure": {"cell": {"a": 8.683, "c": 12.168}, "sites": [["La", "4a", 0, 0, 0.25], ["La", "8h", 0.166, 0.666, 0], ["In", "16l", 0.1423, 0.6423, 0.3149], ["Ge", "4c", 0, 0, 0]], "relaxed_in": "r²SCAN", "starting_structure": "a calculated one from the Materials Project"}, "values": {"electron_phonon_coupling_lambda": 0.72, "lambda_by_the_element_that_moves": {"La": 0.28, "In": 0.34, "Ge": 0.09}, "three_lowest_branches_share_of_lambda_percent": 16, "most_strongly_coupled_share_of_the_zone_that_gives_half_of_lambda_percent": 43, "superconducting_temperature_K": 2.7, "superconducting_temperature_at_other_mu_star_K": {"0.10": 3.6, "0.16": 1.9}, "superconducting_temperature_anisotropic_K": 3.0, "superconducting_temperature_by_mcmillans_formula_K": 2.9, "superconducting_temperature_by_allen_and_dynes_formula_K": 3.0, "superconducting_gap_meV": 0.42, "gap_spread_percent": 56, "london_penetration_depth_nm": 120, "coherence_length_nm": 80, "sommerfeld_coefficient_with_phonon_enhancement_mJ_per_K2_per_mol_of_formula_units": 24, "states_of_both_spins_at_fermi_level_per_eV_per_atom": 0.73, "plasma_energy_eV": 2.2, "root_mean_square_fermi_speed_1e6_m_per_s": 0.27, "coupling_weighted_logarithmic_mean_phonon_energy_meV": 8.8, "coupling_weighted_root_mean_square_phonon_energy_meV": 11, "lambda_times_mean_square_phonon_energy_meV2": 83, "phonon_energy_below_which_half_of_lambda_lies_meV": 9.1, "highest_phonon_energy_meV": 21}, "ground_state": {"method": "r²SCAN", "program": "dft", "energy_above_hull_meV_per_atom": 10, "magnetic_order": "none"}, "notes_on_the_results": {"notes": ["The anisotropic transition temperature is from equations that let the gap vary over the Fermi surface, and follow the density of states away from the Fermi level. At a quarter of that temperature, the middle 90% of the states at the Fermi level have gaps of 0.36 to 0.61 meV, a spread of 56% of their mean.", "With an eighth of the points on the mesh for the Fermi surface, λ comes out 3% higher, and the transition 0.3 K higher. The density of states on the mesh for the Fermi surface is 5% below the converged one, so λ is probably about as much too low. The figure that is given for the states at the Fermi level is the converged one, and not the mesh's. The phonons' own mesh wasn't refined. At q = (0.5, 0, 0.5) in the reciprocal axes of the cell that is given, where a distortion would double the primitive cell, the phonons are merely interpolated, so an instability there could be missed."]}, "run_times": {"this_property": ["r²SCAN single point, 2 runs (16 atoms): 13 s (3×3×3 k-mesh) and 28 s (192 k-points) on 4 vCPUs (AMD EPYC).", "r²SCAN relaxation (16 atoms, 5×5×5 k-mesh, 2 steps): 10 s on 16 vCPUs (AMD EPYC).", "r²SCAN DFPT electron–phonon coupling with its ground state, Boltzmann resistivity and Eliashberg equations (16 atoms, 108 k-points, 4-point q-mesh, 2,048-point fine k- and q-mesh): 2.0 h on 60 vCPUs (Intel Xeon).", "Together these used 123 vCPU-hours."]}}